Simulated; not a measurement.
{"material": "amorphous P₀.₉Tb₀.₁O₂.₄ on GaN", "family": "amorphous insulators on GaN and silicon carbide", "design": {"channel": "GaN", "host": "P", "guest": "Tb", "share": 0.1, "nitrogen": 0}, "what": "one cell of amorphous P₀.₉Tb₀.₁O₂.₄", "formula": "Tb3O77P29", "method": "Quenched from the melt with the learned potential PET-MAD, which also gave the vibrations, and relaxed with its cell in r²SCAN (our DFT code). The gap with vibrations is from one snapshot, so its difference from the gap at rest is noisy. A gap is at Γ. It passes over one filled level for every 20 anions, and up to as many empty ones that are spread over fewer than ten atoms. The optical permittivity is from r²SCAN in VASP.", "check_against_measurements": {"summary": "Barriers for holes were compared with 18 photoemission values from three groups, mostly of simple oxides on GaN. A change of insulator within one group's values was 0.63 eV off, against 1.03 eV for predicting no change, but among the metal oxides alone it was hardly better than predicting no change. Barriers for electrons failed the same check (1.6 eV off, no better than no change), and oxynitrides, the interface's own dipole and the other properties are unchecked.", "properties": {"barrier for holes": {"bar": "missed, with an error in a change of 0.63 eV, where 0.5 was allowed and predicting no change gives 1.03", "least_change_taken_as_resolved": "0.65 eV"}}, "failed": {"barrier for electrons": "an error in a change of 1.63 eV, against a bar of 0.50 and 1.60 for predicting no change"}}, "known_limit": "Against 12 measured cases on GaN and SiC, ten of this method's conduction edges were within about 0.8 eV, as often high as low. MgO's was about 3 eV too low, and that of an oxide of Al and Ti 1.5 eV too high. So a change in the barrier for electrons between insulators was no better than predicting none. Where our DFT code holds a lanthanide's 4f shell in the core, it uses pslibrary's PAW files with an added f projector. That projector was set by agreement with VASP, so a repeat in VASP isn't wholly independent.", "caveats": ["The learned potential treated Tb as Y. DFT has Tb with its 4f shell in the core, so the edges leave out any 4f levels.", "By our own rule, a cell is partly crystallised if its cations' strongest Bragg peak is over half a perfect crystal's. Glassy ones have 0.15 to 0.4 of it, and some lie between.", "The hybrid's gaps of these glasses can miss those of real films by about 2 eV either way. Silica's is 9.9 eV against a measured 8.9 (Afanas'ev and Stesmans, 2000), and MgO's barriers on GaN are 2.3 eV for holes and 0.1 for electrons, against a measured 1.2 and 2.8 (Supardan and colleagues, 2019)."], "quench_ps": 14.7, "partly_crystallised": false, "density_g_cm3": 2.213, "optical_permittivity_zz": 2.079, "gap_ev": {"r2scan": 4.46, "hse06": 5.608, "dielectric_dependent_pbe0": 8.877, "dielectric_dependent_pbe0_with_vibrations": 8.744}, "cations": {"P": {"anions_around": 4.0, "median_bond_angstrom": 1.569}, "Tb": {"anions_around": 7.0, "median_bond_angstrom": 2.347}}, "largest_force_left_ev_angstrom": 0.051, "structure_from_learned_potential": {"lattice_angstrom": [[12.531, 0.0, 0.0], [0.0, 12.531, 0.0], [0.0, 0.0, 12.531]], "sites_fractional": [["P", 0.589, 0.7581, 0.6864], ["O", 0.9506, 0.7357, 0.3713], ["O", 0.304, 0.3, 0.9469], ["P", 0.4281, 0.9086, 0.6017], ["O", 0.3358, 0.1607, 0.7896], ["O", 0.3459, 0.1094, 0.2454], ["O", 0.7046, 0.2048, 0.7092], ["O", 0.2375, 0.0639, 0.4752], ["O", 0.6971, 0.3031, 0.2368], ["O", 0.2997, 0.1441, 0.0547], ["O", 0.3435, 0.8319, 0.6158], ["O", 0.5296, 0.1423, 0.7524], ["O", 0.8918, 0.4362, 0.5429], ["O", 0.4835, 0.7747, 0.1586], ["O", 0.354, 0.2269, 0.4572], ["P", 0.5444, 0.93, 0.392], ["O", 0.1818, 0.2465, 0.5648], ["O", 0.0101, 0.2489, 0.2418], ["P", 0.5913, 0.1842, 0.6512], ["P", 0.3321, 0.304, 0.8194], ["O", 0.2767, 0.3223, 0.1393], ["P", 0.926, 0.4223, 0.4311], ["P", 0.3481, 0.2588, 0.0546], ["O", 0.5503, 0.303, 0.63], ["O", 0.6487, 0.3252, 0.8663], ["O", 0.7602, 0.4076, 0.0043], ["O", 0.5942, 0.1142, 0.5603], ["O", 0.4984, 0.2558, 0.3147], ["P", 0.6953, 0.5712, 0.2639], ["Tb", 0.4238, 0.8811, 0.0143], ["O", 0.6025, 0.5341, 0.7593], ["O", 0.8351, 0.866, 0.1064], ["O", 0.691, 0.2151, 0.0431], ["P", 0.6647, 0.8301, 0.8919], ["P", 0.538, 0.4089, 0.563], ["O", 0.4631, 0.2654, 0.0797], ["O", 0.1385, 0.7076, 0.0173], ["O", 0.8044, 0.9397, 0.2949], ["O", 0.5807, 0.7683, 0.8101], ["O", 0.1722, 0.2229, 0.3646], ["P", 0.8836, 0.6447, 0.3915], ["P", 0.496, 0.5596, 0.7181], ["O", 0.3862, 0.53, 0.9876], ["O", 0.9484, 0.5329, 0.3754], ["P", 0.3498, 0.0565, 0.1408], ["P", 0.4205, 0.0762, 0.7721], ["P", 0.0855, 0.2949, 0.3159], ["O", 0.0297, 0.3562, 0.4172], ["O", 0.0412, 0.581, 0.8738], ["P", 0.7594, 0.0183, 0.3876], ["O", 0.893, 0.4504, 0.1564], ["O", 0.4435, 0.3376, 0.8079], ["P", 0.8061, 0.6477, 0.9132], ["P", 0.7241, 0.2934, 0.9653], ["P", 0.5673, 0.7678, 0.2401], ["O", 0.4662, 0.04, 0.0965], ["P", 0.4153, 0.2996, 0.3835], ["O", 0.4101, 0.0213, 0.6564], ["O", 0.2891, 0.5227, 0.1946], ["O", 0.714, 0.7199, 0.9482], ["O", 0.7888, 0.5697, 0.8277], ["O", 0.545, 0.8669, 0.6423], ["O", 0.7013, 0.1075, 0.3341], ["O", 0.53, 0.8057, 0.3553], ["O", 0.6341, 0.4764, 0.5536], ["O", 0.9023, 0.7225, 0.8813], ["O", 0.4587, 0.9394, 0.4836], ["O", 0.4012, 0.5753, 0.7914], ["O", 0.6584, 0.9351, 0.4359], ["O", 0.0901, 0.7445, 0.8153], ["O", 0.7021, 0.5327, 0.1438], ["P", 0.7412, 0.2997, 0.7805], ["O", 0.6756, 0.4772, 0.3365], ["O", 0.5955, 0.8719, 0.9777], ["O", 0.2946, 0.9528, 0.1105], ["O", 0.5003, 0.6729, 0.6561], ["O", 0.4709, 0.3883, 0.4625], ["O", 0.1502, 0.3954, 0.2684], ["O", 0.6882, 0.0064, 0.1429], ["O", 0.8348, 0.0301, 0.4743], ["O", 0.4321, 0.9927, 0.8546], ["O", 0.7861, 0.3868, 0.7187], ["O", 0.5943, 0.6426, 0.2676], ["O", 0.7444, 0.8887, 0.8319], ["O", 0.3379, 0.3777, 0.3253], ["O", 0.6945, 0.7251, 0.6468], ["O", 0.2368, 0.6079, 0.8666], ["P", 0.8091, 0.4884, 0.0881], ["P", 0.1371, 0.6632, 0.9114], ["O", 0.5186, 0.9995, 0.3024], ["O", 0.844, 0.3656, 0.3557], ["O", 0.4541, 0.4777, 0.6311], ["O", 0.3854, 0.7283, 0.9256], ["P", 0.2241, 0.1793, 0.4799], ["O", 0.8096, 0.6305, 0.4843], ["P", 0.9883, 0.6718, 0.8006], ["P", 0.2668, 0.4139, 0.2248], ["Tb", 0.7785, 0.5534, 0.64], ["P", 0.3607, 0.612, 0.9102], ["O", 0.675, 0.3061, 0.4465], ["O", 0.2377, 0.3432, 0.7652], ["O", 0.8419, 0.5885, 0.0185], ["O", 0.945, 0.6442, 0.6957], ["P", 0.7599, 0.918, 0.1777], ["O", 0.6758, 0.8138, 0.2152], ["O", 0.814, 0.2566, 0.8779], ["Tb", 0.5848, 0.1432, 0.1984], ["P", 0.7188, 0.3434, 0.3455], ["O", 0.7978, 0.6324, 0.2849]]}, "structure_after_r2scan": {"lattice_angstrom": [[12.866, 0.411, -0.252], [0.411, 12.132, -0.099], [-0.252, -0.099, 12.552]], "sites_fractional": [["P", 0.5797, 0.7565, 0.69], ["O", 0.9454, 0.7338, 0.3775], ["O", 0.3154, 0.3272, 0.945], ["P", 0.4256, 0.9186, 0.5901], ["O", 0.3423, 0.1776, 0.7883], ["O", 0.3312, 0.1196, 0.2365], ["O", 0.7066, 0.1872, 0.7094], ["O", 0.2627, 0.064, 0.4833], ["O", 0.6978, 0.2987, 0.2371], ["O", 0.307, 0.1614, 0.042], ["O", 0.3438, 0.8443, 0.5974], ["O", 0.5328, 0.1451, 0.7509], ["O", 0.8961, 0.4246, 0.5372], ["O", 0.4752, 0.7755, 0.1464], ["O", 0.3683, 0.231, 0.4608], ["P", 0.5402, 0.9363, 0.3866], ["O", 0.2037, 0.2576, 0.5677], ["O", 0.0348, 0.2434, 0.2331], ["P", 0.5938, 0.1791, 0.6509], ["P", 0.3352, 0.3222, 0.8162], ["O", 0.276, 0.3415, 0.1343], ["P", 0.9279, 0.4114, 0.4257], ["P", 0.3517, 0.277, 0.0531], ["O", 0.5593, 0.3054, 0.632], ["O", 0.6552, 0.3267, 0.8555], ["O", 0.7631, 0.3978, 0.0048], ["O", 0.591, 0.1078, 0.5586], ["O", 0.5038, 0.2516, 0.3185], ["P", 0.6981, 0.5737, 0.2612], ["Tb", 0.4228, 0.8873, 0.0002], ["O", 0.5797, 0.5348, 0.7872], ["O", 0.8262, 0.8332, 0.1165], ["O", 0.6802, 0.213, 0.0329], ["P", 0.6592, 0.8361, 0.894], ["P", 0.5388, 0.4152, 0.5676], ["O", 0.4623, 0.2774, 0.0891], ["O", 0.1277, 0.6987, 0.0353], ["O", 0.7976, 0.9191, 0.3007], ["O", 0.5722, 0.7811, 0.8121], ["O", 0.1884, 0.2223, 0.3688], ["P", 0.8783, 0.6462, 0.394], ["P", 0.4822, 0.5626, 0.7285], ["O", 0.4146, 0.5486, 0.9837], ["O", 0.937, 0.5256, 0.371], ["P", 0.348, 0.0675, 0.1321], ["P", 0.4258, 0.0866, 0.7673], ["P", 0.1002, 0.2933, 0.3138], ["O", 0.0359, 0.35, 0.4126], ["O", 0.0445, 0.5619, 0.8913], ["P", 0.7533, 0.0029, 0.3931], ["O", 0.8956, 0.4406, 0.1583], ["O", 0.4426, 0.3514, 0.8024], ["P", 0.8031, 0.6383, 0.9082], ["P", 0.7228, 0.2867, 0.9597], ["P", 0.5572, 0.7705, 0.2309], ["O", 0.4641, 0.044, 0.0998], ["P", 0.4228, 0.3011, 0.3855], ["O", 0.4092, 0.0338, 0.6517], ["O", 0.2757, 0.54, 0.2081], ["O", 0.7135, 0.718, 0.9411], ["O", 0.7844, 0.558, 0.822], ["O", 0.5396, 0.8676, 0.6355], ["O", 0.7013, 0.101, 0.3385], ["O", 0.5191, 0.8119, 0.3441], ["O", 0.6304, 0.482, 0.565], ["O", 0.8977, 0.7081, 0.8815], ["O", 0.4595, 0.9519, 0.4767], ["O", 0.3787, 0.5867, 0.7838], ["O", 0.6527, 0.9256, 0.4321], ["O", 0.0817, 0.7279, 0.8291], ["O", 0.7082, 0.5326, 0.1421], ["P", 0.7468, 0.2858, 0.7771], ["O", 0.6902, 0.4796, 0.3371], ["O", 0.5955, 0.8764, 0.9839], ["O", 0.2954, 0.966, 0.0904], ["O", 0.4905, 0.6767, 0.6641], ["O", 0.4788, 0.3928, 0.4621], ["O", 0.1551, 0.4002, 0.2742], ["O", 0.6992, 0.0057, 0.1408], ["O", 0.8255, 0.0068, 0.4843], ["O", 0.4391, 0.9996, 0.8484], ["O", 0.7929, 0.3669, 0.713], ["O", 0.5919, 0.642, 0.2596], ["O", 0.7313, 0.8964, 0.8353], ["O", 0.3421, 0.3807, 0.3247], ["O", 0.6825, 0.7116, 0.6564], ["O", 0.2339, 0.5904, 0.8922], ["P", 0.8119, 0.4809, 0.0876], ["P", 0.1324, 0.6491, 0.9307], ["O", 0.5177, 0.014, 0.3004], ["O", 0.8512, 0.3464, 0.3521], ["O", 0.4515, 0.4831, 0.6316], ["O", 0.3554, 0.7437, 0.9146], ["P", 0.2445, 0.1836, 0.4848], ["O", 0.8112, 0.6342, 0.4875], ["P", 0.9887, 0.6509, 0.8113], ["P", 0.2642, 0.4256, 0.2305], ["Tb", 0.7869, 0.5435, 0.6355], ["P", 0.3558, 0.62, 0.9084], ["O", 0.6884, 0.3083, 0.4478], ["O", 0.2393, 0.3683, 0.7657], ["O", 0.8402, 0.5781, 0.0149], ["O", 0.9498, 0.6165, 0.7056], ["P", 0.7563, 0.9029, 0.1808], ["O", 0.6586, 0.8189, 0.2101], ["O", 0.8131, 0.2381, 0.88], ["Tb", 0.5901, 0.1461, 0.1937], ["P", 0.7264, 0.3386, 0.3456], ["O", 0.7893, 0.6436, 0.2887]]}, "run_times": ["r²SCAN and HSE06 on the channel's crystal in our DFT code (4 atoms): 11 s on 16 vCPUs (Intel Xeon).", "melt, quench and vibrations of the glass with PET-MAD, 6 runs (109 atoms): 828 to 916 s each on 4 vCPUs (Intel Xeon).", "r²SCAN relaxation of the glass in our DFT code, 6 runs (109 atoms): 423 to 2,492 s each on 16 vCPUs (Intel Xeon).", "levels of the glass in our DFT code, once with HSE06 and twice with dielectric-dependent PBE0, 6 runs (109 atoms): 399 to 533 s each on 16 vCPUs (Intel Xeon).", "melt and quench of the insulator on the channel with PET-MAD, 10 runs (286 atoms): 1,171 to 1,795 s each on 16 vCPUs (AMD EPYC).", "r²SCAN relaxation of the stack in our DFT code, 10 runs (376 atoms): 745 to 2,177 s each on 16 vCPUs (Intel Xeon)."]}